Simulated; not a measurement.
{"formula": "C10H10CuN2O4", "space_group": "P-1", "property": "electric field gradients and quadrupole couplings", "method": {"name": "r²SCAN+rVV10", "program": "dft", "known_error": "In our tests on 74 crystals, none a known magnet or with a U, 83 quadrupole couplings lay typically 10% from the measured ones, but small ones can be far off, and in four salts with nearly degenerate d orbitals Fe's Mössbauer splittings were mostly 1.6 to 3 times too large."}, "notes": ["The gradients are for atoms at rest. Vzz is the tensor's principal value of largest size. A coupling is the size of eQVzz/h, for the isotope's tabulated quadrupole moment Q (Stone, IAEA, INDC(NDS)-0833, 2021). A site's number counts its element's sites in the structure's order.", "The gradients are those of the magnetic state, whose order, uneven filling of the orbitals or slight distortion can give a site a gradient or an asymmetry that the structure's symmetry forbids. Where it makes a site's atoms differ, the largest is given. An NQR line leaves out the hyperfine field of that order, which would split it.", "Our tests had no ²H, and no ¹⁴N in a molecule. Where water or a CH₃, NH₃ or NH₄ group turns, a measured coupling is an average, and can be far smaller.", "The remaining notes are on the crystal's structure and ground state.", "r²SCAN binds monovalent Cu in oxides too weakly against divalent Cu and the metal, by about 0.1 eV for each Cu atom in our test against measurement. So it makes Cu₂O unstable against CuO and Cu, though the real one is stable.", "Without a U, the gap in r²SCAN+rVV10 of a compound with moments on an open d shell can be several times too narrow.", "r²SCAN+rVV10 can choose the wrong magnetic order, or give one to a crystal that really has none."], "caution": "Some of these results are doubtful; see the notes after them.", "values": {"sites": {"N1": {"Vzz_1e21_V_per_m2": -8.6, "asymmetry": 0.32, "isotope": "14N", "quadrupole_coupling_size_MHz": 4.25, "highest_NQR_line_MHz": 3.53}, "N2": {"Vzz_1e21_V_per_m2": -8.26, "asymmetry": 0.01, "isotope": "14N", "quadrupole_coupling_size_MHz": 4.08, "highest_NQR_line_MHz": 3.08}, "H1": {"Vzz_1e21_V_per_m2": 2.86, "asymmetry": 0.07, "isotope": "2H", "quadrupole_coupling_size_MHz": 0.197, "highest_NQR_line_MHz": 0.152}, "H2": {"Vzz_1e21_V_per_m2": 2.76, "asymmetry": 0.04, "isotope": "2H", "quadrupole_coupling_size_MHz": 0.191, "highest_NQR_line_MHz": 0.145}, "H3": {"Vzz_1e21_V_per_m2": 2.79, "asymmetry": 0.08, "isotope": "2H", "quadrupole_coupling_size_MHz": 0.193, "highest_NQR_line_MHz": 0.148}, "H4": {"Vzz_1e21_V_per_m2": 2.81, "asymmetry": 0.03, "isotope": "2H", "quadrupole_coupling_size_MHz": 0.194, "highest_NQR_line_MHz": 0.147}, "H5": {"Vzz_1e21_V_per_m2": 2.83, "asymmetry": 0.03, "isotope": "2H", "quadrupole_coupling_size_MHz": 0.196, "highest_NQR_line_MHz": 0.148}, "H6": {"Vzz_1e21_V_per_m2": 2.76, "asymmetry": 0.07, "isotope": "2H", "quadrupole_coupling_size_MHz": 0.19, "highest_NQR_line_MHz": 0.146}, "H7": {"Vzz_1e21_V_per_m2": 2.73, "asymmetry": 0.05, "isotope": "2H", "quadrupole_coupling_size_MHz": 0.189, "highest_NQR_line_MHz": 0.144}, "H8": {"Vzz_1e21_V_per_m2": 2.86, "asymmetry": 0.03, "isotope": "2H", "quadrupole_coupling_size_MHz": 0.197, "highest_NQR_line_MHz": 0.15}, "H9": {"Vzz_1e21_V_per_m2": 2.82, "asymmetry": 0.03, "isotope": "2H", "quadrupole_coupling_size_MHz": 0.195, "highest_NQR_line_MHz": 0.148}, "H10": {"Vzz_1e21_V_per_m2": 2.72, "asymmetry": 0.06, "isotope": "2H", "quadrupole_coupling_size_MHz": 0.188, "highest_NQR_line_MHz": 0.144}, "Cu": {"Vzz_1e21_V_per_m2": -16.8, "asymmetry": 0.04, "Vzz_axis": "towards a neighbouring N", "isotope": "63Cu", "quadrupole_coupling_size_MHz": 89.6, "highest_NQR_line_MHz": 44.8}, "C1": {"Vzz_1e21_V_per_m2": 3.19, "asymmetry": 0.68}, "C2": {"Vzz_1e21_V_per_m2": 3.1, "asymmetry": 0.26}, "C3": {"Vzz_1e21_V_per_m2": 3.92, "asymmetry": 0.49}, "C4": {"Vzz_1e21_V_per_m2": -2.53, "asymmetry": 0.64}, "C5": {"Vzz_1e21_V_per_m2": 1.02, "asymmetry": 0.31}, "C6": {"Vzz_1e21_V_per_m2": -3.57, "asymmetry": 0.05}, "C7": {"Vzz_1e21_V_per_m2": 3.18, "asymmetry": 0.71}, "C8": {"Vzz_1e21_V_per_m2": 3.85, "asymmetry": 0.47}, "C9": {"Vzz_1e21_V_per_m2": 3.15, "asymmetry": 0.32}, "C10": {"Vzz_1e21_V_per_m2": 0.91, "asymmetry": 0.43}, "O1": {"Vzz_1e21_V_per_m2": 10.1, "asymmetry": 0.95, "isotope": "17O", "quadrupole_coupling_size_MHz": 6.25, "highest_NQR_line_MHz": 1.67}, "O2": {"Vzz_1e21_V_per_m2": 10.2, "asymmetry": 0.79, "isotope": "17O", "quadrupole_coupling_size_MHz": 6.34, "highest_NQR_line_MHz": 1.73}, "O3": {"Vzz_1e21_V_per_m2": 10.0, "asymmetry": 0.9, "isotope": "17O", "quadrupole_coupling_size_MHz": 6.21, "highest_NQR_line_MHz": 1.67}, "O4": {"Vzz_1e21_V_per_m2": 10.3, "asymmetry": 0.88, "isotope": "17O", "quadrupole_coupling_size_MHz": 6.36, "highest_NQR_line_MHz": 1.71}}}, "structure": {"cell": {"a": 7.53, "b": 8.124, "c": 9.606, "alpha": 98.5, "beta": 111.82, "gamma": 92.07}, "sites": [["N", "2i", 0.1221, 0.1378, 0.2233], ["N", "2i", 0.2711, 0.4966, 0.8495], ["H", "2i", 0.0979, 0.7065, 0.0969], ["H", "2i", 0.1097, 0.4735, 0.3558], ["H", "2i", 0.163, 0.8667, 0.9128], ["H", "2i", 0.2653, 0.5062, 0.5484], ["H", "2i", 0.3437, 0.576, 0.4094], ["H", "2i", 0.4123, 0.1556, 0.3508], ["H", "2i", 0.3669, 0.8522, 0.2484], ["H", "2i", 0.4401, 0.8204, 0.0888], ["H", "2i", 0.4612, 0.6656, 0.2053], ["H", "2i", 0.5051, 0.3157, 0.1798], ["Cu", "2i", 0.0363, 0.0404, 0.3909], ["C", "2i", 0.018, 0.8236, 0.8978], ["C", "2i", 0.0172, 0.266, 1.0019], ["C", "2i", 0.142, 0.7243, 0.4649], ["C", "2i", 0.2078, 0.3173, 0.0296], ["C", "2i", 0.2234, 0.5601, 0.4449], ["C", "2i", 0.2457, 0.4141, 0.9298], ["C", "2i", 0.3047, 0.1874, 0.2492], ["C", "2i", 0.3303, 0.1258, 0.6904], ["C", "2i", 0.3559, 0.2768, 0.1554], ["C", "2i", 0.4709, 0.7997, 0.2045], ["O", "2i", 0.0822, 0.754, 0.5716], ["O", "2i", 0.1366, 0.8207, 0.3712], ["O", "2i", 0.2232, 0.0616, 0.7472], ["O", "2i", 0.2854, 0.1336, 0.5514]], "relaxed_in": "r²SCAN+rVV10", "starting_structure": "a measured one from the Crystallography Open Database"}, "ground_state": {"method": "r²SCAN+rVV10", "program": "dft", "energy_above_hull_meV_per_atom": 233, "magnetic_order": "antiferromagnetic"}, "notes_on_the_results": {"notes": ["By Löwdin's projections, Cu's d orbitals hold 9.29 electrons, and dxy + dx²−y² − (dxz + dyz)/2 − dz² is −0.58, with z along the axis of Vzz. These counts move charge from anions to cations, so they compare only between sites with like neighbours, and to about 0.03 electron. A positive imbalance makes Vzz more positive, but uneven p orbitals, which aren't counted, often outweigh it.", "Where the asymmetry is near 1, Vzz's sign and axis say little.", "The remaining notes are on the crystal's structure and ground state.", "Its volume ends 8% smaller than in the measured structure from which it began. The calculation leaves out thermal and zero-point expansion."]}, "run_times": {"this_property": ["r²SCAN+rVV10 single point with electric field gradients (54 atoms, 80 k-points, spin-polarised): 1.9 min on 16 vCPUs (AMD EPYC).", "r²SCAN+rVV10 single point (54 atoms, 80 k-points, spin-polarised): 2.4 min on 16 vCPUs (AMD EPYC).", "Together these used 69 vCPU-minutes."]}}